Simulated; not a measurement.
{"formula": "Na2CdPuSe4", "space_group": "P2/m", "property": "Bader charges", "method": {"name": "r²SCAN+rVV10, with Bader's analysis of the density", "program": "our DFT code", "known_error": "In our tests on over 100 crystals, our DFT code's and VASP's mean charges of an element differed by 0.01 e in the median, and by about 0.3 e at most, in perchlorates, where our DFT code's match a calculation with all the electrons."}, "notes": ["Sites are numbered by element in the order of the structure's list, and are given only where an element's atoms differ by 0.05 e or more.", "A Bader charge is not an oxidation state: in a salt it's usually smaller, and in an alloy it also counts how the atoms share the space.", "Our own script averages the atoms' charges, and gives any maximum of the density on a bond between two like atoms of a non-metal or metalloid to those atoms.", "The values leave out spin–orbit coupling.", "The remaining notes are on the crystal's structure and ground state.", "A partly filled 5f shell has several states in r²SCAN, and a calculation can end in one that is up to 0.1 eV per atom above the lowest, with another gap and another ranking of the magnetic orders.", "r²SCAN puts the filled 5f levels of plutonium too high and the empty ones too low, so the real gap may be much wider than r²SCAN's.", "r²SCAN+rVV10 can choose the wrong magnetic order, or give one to a crystal that really has none."], "caution": "The crystal's structure or ground state is in some doubt; see the notes after the results.", "structure": {"cell": {"a": 6.961, "b": 4.124, "c": 7.3, "beta": 109.34}, "sites": [["Na", "1a", 0, 0, 0], ["Na", "1e", 0.5, 0.5, 0], ["Cd", "1f", 0, 0.5, 0.5], ["Pu", "1g", 0.5, 0, 0.5], ["Se", "2m", 0.2447, 0, 0.7276], ["Se", "2n", 0.2608, 0.5, 0.2639]], "relaxed_in": "r²SCAN+rVV10", "starting_structure": "a calculated one from the Alexandria database"}, "values": {"mean_charges_e": {"Na": 0.85, "Cd": 0.9, "Pu": 1.84, "Se": -1.11}, "charges_of_unlike_sites_e": {"Se1": -1.08, "Se2": -1.15}, "mean_basin_volumes_Å3": {"Na": 9.5, "Cd": 18.0, "Pu": 19.9, "Se": 35.2}}, "ground_state": {"method": "r²SCAN+rVV10", "program": "our DFT code", "energy_above_hull_meV_per_atom": 27, "magnetic_order": "antiferromagnetic"}, "notes_on_the_results": {"notes": ["The remaining notes are on the crystal's structure and ground state.", "The ground state's moments on plutonium are the spins alone, without the orbital moments that spin–orbit coupling brings. The real moments on plutonium, and their order, may be quite different, or they may vanish."]}, "run_times": {"this_property": ["Our DFT code, r²SCAN+rVV10 single point with Bader charges (16 atoms, 120 k-points, spin-polarised): 93 s on 16 vCPUs (Intel Xeon)."]}}